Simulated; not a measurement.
{"formula": "ZrTi4In3", "space_group": "P4/mmm", "property": "electric field gradients and quadrupole couplings", "method": {"name": "r²SCAN", "program": "dft", "known_error": "In our tests on 74 crystals, none a known magnet or with a U, 83 quadrupole couplings lay typically 10% from the measured ones, but small ones can be far off, and in four salts with nearly degenerate d orbitals Fe's Mössbauer splittings were mostly 1.6 to 3 times too large."}, "notes": ["The gradients are for atoms at rest. Vzz is the tensor's principal value of largest size. A coupling is the size of eQVzz/h, for the isotope's tabulated quadrupole moment Q (Stone, IAEA, INDC(NDS)-0833, 2021). A site's number counts its element's sites in the structure's order.", "Spin–orbit coupling is left out, which can move the gradients at and beside In. In our tests it moved some heavy elements' by next to nothing, and Bi's in Bi₂Se₃ by over half.", "The gradients are those of the magnetic state, whose order, uneven filling of the orbitals or slight distortion can give a site a gradient or an asymmetry that the structure's symmetry forbids. Where it makes a site's atoms differ, the largest is given. An NQR line leaves out the hyperfine field of that order, which would split it.", "The remaining notes are on the crystal's structure and ground state.", "r²SCAN can give a metal moments that are too large, or that the real one lacks, and can choose the wrong order."], "caution": "Some of these results are doubtful; see the notes after them.", "values": {"sites": {"Zr": {"Vzz_1e21_V_per_m2": -8.94, "asymmetry": 0.0, "isotope": "91Zr", "quadrupole_coupling_size_MHz": 38.0, "highest_NQR_line_MHz": 11.4}, "Ti": {"Vzz_1e21_V_per_m2": -1.85, "asymmetry": 0.41, "isotope": "49Ti", "quadrupole_coupling_size_MHz": 11.1, "highest_NQR_line_MHz": 2.33}, "In1": {"Vzz_1e21_V_per_m2": -11.4, "asymmetry": 0.0, "Vzz_axis": "along c", "isotope": "115In", "quadrupole_coupling_size_MHz": 213, "highest_NQR_line_MHz": 35.6}, "In2": {"Vzz_1e21_V_per_m2": 3.01, "asymmetry": 0.0, "Vzz_axis": "along c", "isotope": "115In", "quadrupole_coupling_size_MHz": 56.2, "highest_NQR_line_MHz": 9.37}, "In3": {"Vzz_1e21_V_per_m2": -15.4, "asymmetry": 0.0, "Vzz_axis": "along c", "isotope": "115In", "quadrupole_coupling_size_MHz": 287, "highest_NQR_line_MHz": 47.8}}}, "structure": {"cell": {"a": 4.2, "c": 8.906}, "sites": [["Zr", "1a", 0, 0, 0], ["Ti", "4i", 0, 0.5, 0.2523], ["In", "1b", 0, 0, 0.5], ["In", "1c", 0.5, 0.5, 0], ["In", "1d", 0.5, 0.5, 0.5]], "relaxed_in": "r²SCAN", "starting_structure": "a calculated one from the Alexandria database"}, "ground_state": {"method": "r²SCAN", "program": "dft", "energy_above_hull_meV_per_atom": 58, "magnetic_order": "antiferromagnetic"}, "notes_on_the_results": {"notes": ["By Löwdin's projections, In1's p orbital along the axis of Vzz holds 1.04 electrons, and the two across it 0.76 each on average; In2's p orbital along the axis of Vzz holds 0.97 electrons, and the two across it 0.92 each on average; In3's p orbital along the axis of Vzz holds 1.08 electrons, and the two across it 0.75 each on average. These counts move charge from anions to cations, so they compare only between sites with like neighbours, and to about 0.03 electron. In our tests such counts followed large changes of a gradient, but not always those of about 10%.", "At Zr and Ti, a coarser mesh of k-points may change the gradient by up to a quarter, or by 0.04 × 10²¹ V/m² where it is small."]}, "run_times": {"this_property": ["r²SCAN single point with electric field gradients, 2 runs (8 atoms, spin-polarised): 55 s (1,210 k-points) and 1.7 min (2,560 k-points) on 16 vCPUs (AMD EPYC).", "r²SCAN single point (8 atoms, 576 k-points, spin-polarised): 2.2 min on 4 vCPUs (AMD EPYC).", "Together these used 51 vCPU-minutes."]}}